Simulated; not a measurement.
{"formula": "Sr2Fe3Sb(PO4)6", "space_group": "R3", "property": "Bader charges", "method": {"name": "r²SCAN+U (U = 2.5 eV on Fe), with Bader's analysis of the density", "program": "our DFT code", "known_error": "In our tests on over 100 crystals, our DFT code's and VASP's mean charges of an element differed by 0.01 e in the median, and by about 0.3 e at most, in perchlorates, where our DFT code's match a calculation with all the electrons."}, "notes": ["Sites are numbered by element in the order of the structure's list, and are given only where an element's atoms differ by 0.05 e or more.", "A Bader charge is not an oxidation state: in a salt it's usually smaller, and in an alloy it also counts how the atoms share the space.", "Our own script averages the atoms' charges, and gives any maximum of the density on a bond between two like atoms of a non-metal or metalloid to those atoms.", "The values leave out spin–orbit coupling.", "The remaining notes are on the crystal's structure and ground state.", "In our tests on oxides, the gap in r²SCAN with a U missed measured ones by 0.5 eV on average, and was about as often too wide as too narrow.", "r²SCAN+U can choose the wrong magnetic order, or give one to a crystal that really has none."], "structure": {"cell": {"a": 8.332, "c": 22.882}, "sites": [["Sr", "3a", 0, 0, -0.0002], ["Sr", "3a", 0, 0, 0.4957], ["Fe", "3a", 0, 0, 0.1475], ["Fe", "3a", 0, 0, 0.3465], ["Fe", "3a", 0, 0, 0.6426], ["Sb", "3a", 0, 0, 0.8432], ["P", "9b", -0.0001, 0.7082, 0.744], ["P", "9b", 0.0018, 0.2909, 0.2446], ["O", "9b", 0.0731, 0.2064, 0.8993], ["O", "9b", -0.0242, 0.807, 0.4071], ["O", "9b", 0.069, 0.2258, 0.1929], ["O", "9b", 0.0071, 0.8068, 0.688], ["O", "9b", 0.1466, 0.4534, 0.9681], ["O", "9b", 0.1817, 0.7402, 0.4641], ["O", "9b", 0.1317, 0.4991, 0.2511], ["O", "9b", 0.1944, 0.7406, 0.756]], "relaxed_in": "r²SCAN+U (U = 2.5 eV on Fe)", "starting_structure": "a calculated one from the Materials Project"}, "values": {"mean_charges_e": {"Sr": 1.73, "Fe": 2.09, "Sb": 3.22, "P": 3.89, "O": -1.51}, "charges_of_unlike_sites_e": {"O1": -1.48, "O2": -1.53, "O3": -1.52, "O4": -1.52, "O5": -1.51, "O6": -1.47, "O7": -1.54, "O8": -1.53}, "mean_basin_volumes_Å3": {"Sr": 18.6, "Fe": 7.5, "Sb": 8.7, "P": 2.8, "O": 15.6}}, "ground_state": {"method": "r²SCAN+U", "program": "our DFT code", "energy_above_hull_meV_per_atom": 0, "magnetic_order": "ferrimagnetic"}, "run_times": {"this_property": ["Our DFT code, r²SCAN+U single point with Bader charges (36 atoms, 108 k-points, spin-polarised): 88 s on 16 vCPUs (AMD EPYC)."]}}